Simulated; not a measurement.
{"formula": "Ni2Mn3W(PO4)6", "space_group": "P1", "property": "band gap", "method": {"name": "HSE06, without phonons or spin–orbit coupling, but for the values that name the coupling", "program": "dft", "known_error": "In our tests on 44 magnetic insulators of 3d metals, HSE06 missed the measured gap, mostly an edge of absorption, by 0.7 eV on average, and was usually too wide."}, "notes": ["The least direct gap is taken within one spin.", "HSE06's band edges were sought on its k-mesh, at points where the ground state's bands lie at or near their edges, and where its own levels pointed to a narrower gap. So a place that symmetry doesn't fix is usually taken from those bands, and is only rough.", "HSE06 can hold up moments and open a false gap in a compound that is really a metal, as many with one d electron or a mixed valence are.", "That is with the moments along c, and is only an estimate, since a magnet's band edges may be other states in the two methods.", "Coordinates of k are in the reciprocal axes of the conventional cell.", "The remaining notes are on the crystal's structure and ground state.", "r²SCAN+U can choose the wrong magnetic order, or give one to a crystal that really has none.", "With a U, an order of the d orbitals can distort a crystal far more than it really does."], "caution": "The crystal's structure or ground state is in some doubt; see the notes after the results.", "structure": {"cell": {"a": 8.397, "b": 8.408, "c": 8.567, "alpha": 61.15, "beta": 61.31, "gamma": 61.51}, "sites": [["Ni", "1a", 0, 0, 0], ["Ni", "1a", 0.4965, 0.509, 0.5091], ["Mn", "1a", 0.1368, 0.1466, 0.1424], ["Mn", "1a", 0.6486, 0.644, 0.6436], ["Mn", "1a", 0.856, 0.8568, 0.855], ["W", "1a", 0.3558, 0.3542, 0.3562], ["P", "1a", 0.0473, 0.7578, 0.4511], ["P", "1a", 0.2498, 0.5464, 0.9512], ["P", "1a", 0.4508, 0.0374, 0.7523], ["P", "1a", 0.5387, 0.9504, 0.2456], ["P", "1a", 0.7571, 0.45, 0.0489], ["P", "1a", 0.9405, 0.2531, 0.5522], ["O", "1a", 0.0372, 0.8039, 0.6034], ["O", "1a", 0.0622, 0.9138, 0.2549], ["O", "1a", 0.1004, 0.7379, 0.9608], ["O", "1a", 0.1098, 0.338, 0.4751], ["O", "1a", 0.182, 0.3885, 0.9949], ["O", "1a", 0.2527, 0.5908, 0.4162], ["O", "1a", 0.2544, 0.0469, 0.9015], ["O", "1a", 0.3335, 0.4756, 0.1157], ["O", "1a", 0.3818, 0.0074, 0.1718], ["O", "1a", 0.4101, 0.5624, 0.759], ["O", "1a", 0.416, 0.2446, 0.5879], ["O", "1a", 0.4672, 0.1128, 0.3355], ["O", "1a", 0.5088, 0.8859, 0.6691], ["O", "1a", 0.5478, 0.7577, 0.4025], ["O", "1a", 0.5925, 0.4102, 0.2522], ["O", "1a", 0.6022, 0.028, 0.8029], ["O", "1a", 0.6842, 0.494, 0.8991], ["O", "1a", 0.7315, 0.9631, 0.1015], ["O", "1a", 0.7479, 0.4209, 0.5681], ["O", "1a", 0.8063, 0.6024, 0.0408], ["O", "1a", 0.8929, 0.6837, 0.4951], ["O", "1a", 0.9161, 0.2512, 0.0632], ["O", "1a", 0.9515, 0.1075, 0.7426], ["O", "1a", 0.9732, 0.188, 0.4025]], "relaxed_in": "r²SCAN+U (U = 2.4 eV on Ni, 1.7 eV on Mn and 3 eV on W)", "starting_structure": "a calculated one from the Materials Project"}, "values": {"band_gap_eV": 1.48, "gap_type": "indirect", "valence_top_at": "zone-boundary point k = (0, 0, 0.5)", "conduction_bottom_at": "near k = (0.33, −0.33, 0)", "least_direct_gap_eV": 1.51, "least_direct_gap_at": "near k = (0.33, −0.33, 0)", "band_gap_with_spin_orbit_eV": 1.49, "sizes_of_the_largest_moments_within_atomic_spheres_μB": {"Mn": 4.16, "Ni": 1.76}}, "ground_state": {"method": "r²SCAN+U", "program": "dft", "energy_above_hull_meV_per_atom": 73, "band_gap_eV": 0.26, "band_gap_with_spin_orbit_eV": 0.27, "magnetic_order": "ferrimagnetic", "kind_of_order_is_decided_in_this_method": false}, "notes_on_the_results": {"notes": ["Both edges belong to the majority spin.", "The gap with spin–orbit coupling is HSE06's, plus the 0.01 eV that the coupling adds to the gap in r²SCAN+U on this structure.", "The coupling changes the ground state's gap by at most a third, and on average narrows its direct gaps by under a third of the least one, so the bands are taken not to be inverted by it.", "The remaining notes are on the crystal's structure and ground state.", "The crystal's relaxation began in space group R3 with 36 atoms in the primitive cell, and didn't keep that symmetry.", "The magnetic order is undecided, since the lowest states are too close to rank with confidence.", "The ground state's band edges weren't searched for again with spin–orbit coupling, so its gap with that may be too wide."]}, "run_times": {"this_property": ["HSE06 single point with band energies, 2 runs (36 atoms, 3×3×3 k-mesh, spin-polarised): 84 s (bands at 10 k-points) and 3.0 min (bands at 14 k-points) on 32 vCPUs (AMD EPYC)."]}}